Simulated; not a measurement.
{"formula": "Ca2NiCu3Sb4", "space_group": "P-4m2", "property": "electric field gradients and quadrupole couplings", "method": {"name": "r²SCAN", "program": "our DFT code", "known_error": "In our tests on 74 crystals, 83 quadrupole couplings of various elements lay typically 10% from the measured ones, and within 25% four times in five, though small ones can be far off."}, "notes": ["The gradients are for atoms at rest. Vzz is the tensor's principal value of largest size. A coupling is the size of eQVzz/h, for the isotope's tabulated quadrupole moment Q (Stone, IAEA, INDC(NDS)-0833, 2021). A site's number counts its element's sites in the structure's order.", "Spin–orbit coupling is left out, which can move the gradients at and beside Sb. In our tests it moved some heavy elements' by next to nothing, and Bi's in Bi₂Se₃ by over half.", "The gradient at Ni is less sure than the known error says. In our repeats of gradients over 0.3 × 10²¹ V/m² that passed our other checks, our DFT code's and VASP's sizes differed by over a quarter at 17 of 48 sites of Ni and 12 of 44 of Ir, against 4% of all others."], "caution": "Some of these results are doubtful; see the notes after them.", "values": {"sites": {"Ca": {"Vzz_1e21_V_per_m2": 0.66, "asymmetry": 0.6, "isotope": "43Ca", "quadrupole_coupling_size_MHz": 0.652, "highest_NQR_line_MHz": 0.134}, "Ni": {"Vzz_1e21_V_per_m2": 0.49, "asymmetry": 0.0, "isotope": "61Ni", "quadrupole_coupling_size_MHz": 1.94, "highest_NQR_line_MHz": 0.969}, "Cu1": {"Vzz_1e21_V_per_m2": 0.07, "asymmetry": 0.0, "Vzz_axis": "along c", "isotope": "63Cu", "quadrupole_coupling_size_MHz": 0.383, "highest_NQR_line_MHz": 0.192}, "Cu2": {"Vzz_1e21_V_per_m2": -2.53, "asymmetry": 0.01, "Vzz_axis": "along c (towards a neighbouring Sb)", "isotope": "63Cu", "quadrupole_coupling_size_MHz": 13.5, "highest_NQR_line_MHz": 6.73}, "Sb1": {"Vzz_1e21_V_per_m2": -22.8, "asymmetry": 0.0, "isotope": "121Sb", "quadrupole_coupling_size_MHz": 299, "highest_NQR_line_MHz": 89.7}, "Sb2": {"Vzz_1e21_V_per_m2": -22.8, "asymmetry": 0.0, "isotope": "121Sb", "quadrupole_coupling_size_MHz": 299, "highest_NQR_line_MHz": 89.8}, "Sb3": {"Vzz_1e21_V_per_m2": 2.85, "asymmetry": 0.31, "isotope": "121Sb", "quadrupole_coupling_size_MHz": 37.4, "highest_NQR_line_MHz": 11.0}}}, "structure": {"cell": {"a": 4.455, "c": 10.631}, "sites": [["Ca", "2g", 0, 0.5, 0.2275], ["Ni", "1a", 0, 0, 0], ["Cu", "1b", 0.5, 0.5, 0], ["Cu", "2g", 0, 0.5, 0.6374], ["Sb", "1c", 0.5, 0.5, 0.5], ["Sb", "1d", 0, 0, 0.5], ["Sb", "2g", 0, 0.5, 0.8744]], "relaxed_in": "r²SCAN", "starting_structure": "a calculated one from the Alexandria database"}, "ground_state": {"method": "r²SCAN", "program": "our DFT code", "energy_above_hull_meV_per_atom": 105, "magnetic_order": "none"}, "notes_on_the_results": {"notes": ["At Cu1, a coarser mesh of k-points changes the gradient by 11%.", "By Löwdin's projections, Cu1's d orbitals hold 9.77 electrons, and dxy + dx²−y² − (dxz + dyz)/2 − dz² is +0.01, with z along the axis of Vzz; Cu2's d orbitals hold 9.76 electrons, and dxy + dx²−y² − (dxz + dyz)/2 − dz² is 0.00, with z along the axis of Vzz. These counts move charge from anions to cations, so they compare only between sites with like neighbours, and to about 0.03 electron. A positive imbalance makes Vzz more positive, but uneven p orbitals, which aren't counted, often outweigh it.", "At Ca, Ni, Sb1, Sb2 and Sb3, a coarser mesh of k-points may change the gradient by up to a quarter, or by 0.04 × 10²¹ V/m² where it is small."]}, "run_times": {"this_property": ["Our DFT code, r²SCAN single point with electric field gradients (10 atoms, 1,960 k-points): 30 s on 16 vCPUs (AMD EPYC).", "Our DFT code, r²SCAN single point with electric field gradients (10 atoms, 864 k-points): 1.8 min on 4 vCPUs (Intel Xeon).", "Our DFT code, r²SCAN single point (10 atoms, 432 k-points): 85 s on 4 vCPUs (Intel Xeon).", "Together these used 21 vCPU-minutes."]}}